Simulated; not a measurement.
{"formula": "Ti3Mn2Ir", "space_group": "P4/mmm", "property": "electric field gradients and quadrupole couplings", "method": {"name": "r²SCAN", "program": "dft", "known_error": "These runs use the DFT code's usual PAW data, as the ground state did."}, "notes": ["The gradients are for atoms at rest. Vzz is the tensor's principal value of largest size. A coupling is the size of eQVzz/h, for the isotope's tabulated quadrupole moment Q (Stone, IAEA, INDC(NDS)-0833, 2021). A site's number counts its element's sites in the structure's order.", "Spin–orbit coupling is left out, which can move the gradients at and beside Ir. In our tests it moved some heavy elements' by next to nothing, and Bi's in Bi₂Se₃ by over half.", "The gradients are those of the magnetic state, whose order, uneven filling of the orbitals or slight distortion can give a site a gradient or an asymmetry that the structure's symmetry forbids. Where it makes a site's atoms differ, the largest is given. An NQR line leaves out the hyperfine field of that order, which would split it.", "The remaining notes are on the crystal's structure and ground state.", "r²SCAN can give a metal moments that are too large, or that the real one lacks, and can choose the wrong order."], "caution": "Some of these results are doubtful; see the notes after them.", "values": {"sites": {"Ti1": {"Vzz_1e21_V_per_m2": -0.62, "asymmetry": 0.0, "isotope": "49Ti", "quadrupole_coupling_size_MHz": 3.73, "highest_NQR_line_MHz": 0.8}, "Ti2": {"Vzz_1e21_V_per_m2": 0.27, "asymmetry": 0.0, "isotope": "49Ti", "quadrupole_coupling_size_MHz": 1.62, "highest_NQR_line_MHz": 0.347}, "Mn": {"Vzz_1e21_V_per_m2": 2.0, "asymmetry": 0.0, "isotope": "55Mn", "quadrupole_coupling_size_MHz": 15.9, "highest_NQR_line_MHz": 4.78}, "Ir": {"Vzz_1e21_V_per_m2": -10.6, "asymmetry": 0.0, "Vzz_axis": "along c", "isotope": "191Ir", "quadrupole_coupling_size_MHz": 209, "highest_NQR_line_MHz": 104}}}, "structure": {"cell": {"a": 3.008, "c": 9.093}, "sites": [["Ti", "1a", 0, 0, 0], ["Ti", "2g", 0, 0, 0.3208], ["Mn", "2h", 0.5, 0.5, 0.1653], ["Ir", "1d", 0.5, 0.5, 0.5]], "relaxed_in": "r²SCAN", "starting_structure": "a calculated one from the Alexandria database"}, "ground_state": {"method": "r²SCAN", "program": "dft", "energy_above_hull_meV_per_atom": 25, "magnetic_order": "ferrimagnetic"}, "notes_on_the_results": {"notes": ["By Löwdin's projections in the DFT code, Ir's d orbitals hold 8.01 electrons, and dxy + dx²−y² − (dxz + dyz)/2 − dz² is +0.02, with z along the axis of Vzz. These counts move charge from anions to cations, so they compare only between sites with like neighbours, and to about 0.03 electron. A positive imbalance makes Vzz more positive, but uneven p orbitals, which aren't counted, often outweigh it.", "The gradient at Ir is less sure than the known error says.", "At Ti1, Ti2 and Mn, a coarser mesh of k-points may change the gradient by up to a quarter, or by 0.04 × 10²¹ V/m² where it is small."]}, "run_times": {"this_property": ["r²SCAN single point with electric field gradients (6 atoms, 4,704 k-points, spin-polarised): 2.4 min on 4 vCPUs (Intel Xeon).", "r²SCAN single point with electric field gradients on a coarser k-mesh as a check (6 atoms, 2,250 k-points, spin-polarised): 2.4 min on 4 vCPUs (Intel Xeon).", "r²SCAN single point (6 atoms, 1,024 k-points, spin-polarised): 86 s on 4 vCPUs (AMD EPYC).", "Together these used 25 vCPU-minutes."]}}